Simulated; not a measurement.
{"formula": "Ca2YPaO6", "space_group": "R3", "property": "spin–orbit splittings at the band edges", "method": {"name": "r²SCAN with spin–orbit coupling", "program": "dft", "known_error": "In our tests on 11 semiconductors with no atom heavier than tellurium, r²SCAN's split-off energies were typically 5% under the measured ones (in Carrier and Wei, arXiv:cond-mat/0403409), while its gaps are usually too narrow, and its spin splittings have had only one test against measurement (Sakano et al., arXiv:1205.3005)."}, "notes": ["The bands, and so the gap, were made self-consistent with spin–orbit coupling, with no atom moved.", "Coordinates of k are in the reciprocal axes of the conventional cell.", "The remaining notes are on the crystal's structure and ground state.", "Few compounds of Pa have been made, so a missing competing phase is likelier than usual.", "Where empty 5f levels set the gap, that in r²SCAN can be far narrower than a hybrid functional's, and we haven't tested it against measurement.", "With spin–orbit coupling a gap in r²SCAN is usually too narrow, so it needn't be nearer the real one than the gap without."], "values": {"r²SCAN_gap_without_the_coupling_eV": 3.86, "r²SCAN_gap_with_the_coupling_eV": 3.62, "valence_top_at": "near k = (0.48, −0.47, 0.95)", "conduction_bottom_at": "near k = (0.52, 0.02, 0.19)", "valence_spin_splitting_meV": 19, "valence_spin_splitting_coefficient_α_eV_Å": 0.26, "conduction_spin_splitting_meV": 25, "conduction_spin_splitting_coefficient_α_eV_Å": 0.11}, "structure": {"cell": {"a": 5.847, "c": 15.055}, "sites": [["Ca", "3a", 0, 0, 0], ["Ca", "3a", 0, 0, 0.4972], ["Y", "3a", 0, 0, 0.2181], ["Pa", "3a", 0, 0, 0.7146], ["O", "9b", 0.0549, 0.3524, 0.7825], ["O", "9b", 0.0607, 0.6932, 0.2861]], "relaxed_in": "r²SCAN", "starting_structure": "a calculated one from the Alexandria database"}, "ground_state": {"method": "r²SCAN", "program": "dft", "energy_above_hull_meV_per_atom": 48, "magnetic_order": "none"}, "notes_on_the_results": {"notes": ["Without the coupling, the valence edge at the zone-boundary point k = (0, 0.5, 1) has three levels within 462 meV. With it, the second pair of levels there lies 254 meV lower than the first, and the third 705 meV lower. The closest fit to one threefold level has a split-off energy of 465 meV. That doesn't count as a value, since levels so far apart may be unrelated, and fit by chance.", "Without the coupling, the conduction edge isn't a threefold level that lies clear of the other bands, so it gets no split-off energy.", "Spins at the valence edge: the band's two branches lie 19 meV apart. The edge lies 0.040 Å⁻¹ from the zone-boundary point k = (0, 0.5, 1), where time reversal makes them meet, and 4.4 meV higher than the band there. Near that point they part by 2αk, with a linear coefficient α of 0.26 eV Å roughly along [1 3 1], 0.10 roughly along [3 1 0], and next to nothing at right angles to both. The spins keep mostly to one axis, roughly along [2 3 −2]. Their component along it makes up 96% of their squared length, with each direction of k weighted by its splitting squared. The points that are equivalent to it, or nearly, have other axes, and over them all the share is 77%. Rashba's pattern makes up 52% of the spins' squared length, with the same weights.", "Spins at the conduction edge: the band's two branches lie 25 meV apart. The edge lies 0.138 Å⁻¹ from the zone-boundary point k = (0.5, 0, 0.5), where time reversal makes them meet, and 7.3 meV lower than the band there. Near that point they part by 2αk, with a linear coefficient α of 0.11 eV Å roughly along [2 1 −1], under 0.05 roughly along [3 0 1], and next to nothing at right angles to both. The spins point towards the point or away from it, in a radial pattern, one way where k lies roughly along [1 3 0] and the other way where it lies across that. Their component along any one axis makes up at most 83% of their squared length, with each direction of k weighted by its splitting squared. The points that are equivalent to it, or nearly, have other axes, and over them all the share is 70%. Rashba's pattern makes up 15% of the spins' squared length, with the same weights."]}, "run_times": {"this_property": ["r²SCAN+SOC single point with band energies (10 atoms, 4×4×4 k-mesh, with a search for the band edges over many further k-points): 23 s on 16 vCPUs (Intel Xeon)."]}}